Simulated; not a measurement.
{"formula": "BaCaZn2Si2", "space_group": "P-3m1", "property": "band gap", "method": {"name": "HSE06, without phonons or spin–orbit coupling", "program": "dft", "known_error": "In our tests HSE06 closed several narrow gaps, of up to 0.3 eV, and an optical one of 0.75 eV. A zero can also be false where the real crystal has a lower symmetry."}, "structure": {"cell": {"a": 4.282, "c": 8.975}, "sites": [["Ba", "1a", 0, 0, 0], ["Ca", "1b", 0, 0, 0.5], ["Zn", "2d", "1/3", "2/3", 0.2811], ["Si", "2d", "1/3", "2/3", 0.727]], "relaxed_in": "r²SCAN", "starting_structure": "a calculated one from the Open Quantum Materials Database"}, "values": {"band_gap_eV": 0.0}, "ground_state": {"method": "r²SCAN", "program": "dft", "energy_above_hull_meV_per_atom": 1, "band_gap_eV": 0.0, "magnetic_order": "none"}, "notes_on_the_results": {"notes": ["The valence and conduction bands overlap, by at least 0.44 eV."]}, "run_times": {"this_property": ["HSE06 single point with band energies (6 atoms, 144 k-points, bands at 5 k-points): 80 s on 16 vCPUs (AMD EPYC)."]}}